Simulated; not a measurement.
{"reaction": "AlCl3 + H2S → AlCl2(SH) + HCl", "what": "Exchange of Cl in aluminium trichloride with H2S, in the gas", "ligands": {"SH": "sulfanyl"}, "about": "Each species is calculated as one uncharged molecule in vacuum, in its lowest form found, whatever its form in a real solid, liquid or vapour. Molecules are chosen to fill series, and some have never been made.", "series": ["Exchange of Cl in MCl3 with H2S, in the gas", "Exchange of X in AlX3 with H2S, in the gas", "Exchange of Cl in AlCl3 with a co-reactant, in the gas"], "method": {"program": "The DFT code, in Gaussian basis sets, with all electrons and scalar relativity (X2C).", "structures": "Shapes, conformers and spins were searched with the learned potential OrbMol-v2. The lowest few of each spin were then relaxed in PBE0-D3(BJ), which also gave the harmonic vibrations. That used x2c-TZVPPall on C and H, and the energies' basis on other atoms.", "energies": "Single points on those structures, each with a search for lower electronic states, in x2c-TZVPPall (quadruple zeta from K on) with added diffuse functions, and with no counterpoise correction. Open shells are unrestricted, and so is a singlet where that lowers it. Each species has the spin that is lowest in ωB97M-V, which is the main method. ωB97M(2) is a double hybrid.", "CCSD(T)": "On restricted Hartree–Fock orbitals, in x2c-TZVPPall, plus MP2's change on going to x2c-QZVPPall with added diffuse functions. Hf to Hg instead have cc-pwCVTZ-PP and cc-pwCVQZ-PP, with core potentials. The valence is correlated, with any shells just under it, and the rest is frozen. It isn't extrapolated to a complete basis.", "thermal_terms": "An ideal gas at 1 bar, of rigid rotors with PBE0-D3(BJ)'s unscaled harmonic vibrations. The entropy of modes under about 100 cm⁻¹ is damped by Grimme's formula. Only one conformer counts, so entropies and free energies of floppy molecules are rough. All the methods share these terms, and the spin–orbit shift.", "charges_and_bond_orders": "Intrinsic charges and spin populations come from the DFT code's own form of intrinsic atomic orbitals, and bond orders are Wiberg–Mayer indices in similar orbitals.", "spin_orbit_coupling": "Only degenerate radicals' first-order lowering is counted, from their PBE0 orbitals, or for a free atom from the DFT code's built-in PBE atom."}, "check_against_measurements": "This reaction counts as unchecked, as the check had too few cases like it. On 30 measured exchange enthalpies (nearly all the mean, per ligand, of replacing all of a centre's halides, methyls or hydrides with HF or water), ωB97M-V is off by a mean of 5 kJ/mol (11%), and passes the marks that were set beforehand.", "check_of_the_search": "Of 139 random reactions that were searched again, with 2.5 times the effort and other random starts, 0 of 263 species and 2 of 32 saddles came out over 4 kJ/mol lower. The largest fall in a barrier was 41 kJ/mol (13%). The reaction enthalpies moved by a mean of 0.1 kJ/mol (0.04%). That leaves out 1 whose repeat hadn't ended.", "products_less_reactants": {"enthalpy_at_298_K_kJ_per_mol": {"ωB97M-V": 41.6, "PBE0-D3(BJ)": 36.7, "r²SCAN-D4": 40.4, "ωB97M(2)": 40.4, "CCSD(T)": 41.3}, "agreement": "The 5 values agree on its sign. They span 5 kJ/mol, or 12% of ωB97M-V's.", "its_parts_kJ_per_mol": {"ωB97M-V electronic energy": 41.8, "spin–orbit shift": 0.0, "PBE0-D3(BJ) zero-point energy": -0.7, "heating to 298 K": 0.5}, "PBE0-D3(BJ)_entropy_at_298_K_J_per_mol_K": 6, "ωB97M-V_Gibbs_energy_at_1_bar_kJ_per_mol": {"298 K": 40, "500 K": 38, "700 K": 36}, "D3(BJ)_dispersion's_part_of_PBE0's_value_kJ_per_mol": -1.5}, "barrier": {"path": "One step, in the reactant's spin, in which one molecule of the co-reactant binds to the centre, and passes a hydrogen to the leaving ligand's donor atom. No other mechanism was searched, and one may be faster. Any complex of the two reactants isn't calculated here. Where a Lewis acid meets a base such as NH3 or H2O, the barrier from their complex can be higher by 100 kJ/mol or more.", "search": "It's the lowest found in 16 tries with the learned potential OrbMol-v2, refined in ωB97M-V. It was followed downhill to both sides in ωB97M-V too.", "check_against_measurements": "This kind of step is unchecked, as the check had no such case. A check on 9 measured activation energies (of β-hydride elimination from alkyls of B, Al and Ga, and of the decay of SiH4, Si2H6 and GeH4) missed its marks, as only 5 gave a saddle in PBE0. With ωB97M-V added for such saddles, 9 of the same cases give one, and ωB97M-V is off by a mean of 10 kJ/mol (6.3%), and most on Si2H6, whose saddle lies under its products. Its changes between like molecules are 83% off, and too few are clear for a verdict.", "notes": ["PBE0-D3(BJ) gave no saddle here that could be followed down to both sides, so for this barrier the structures and vibrations of the saddle and the reactants are ωB97M-V's.", "In enthalpy the saddle lies below the separate products, so parting those takes more than this barrier."], "from_the_separate_reactants_to_the_saddle_without_tunnelling": {"enthalpy_at_298_K_kJ_per_mol": {"ωB97M-V": 14.4, "PBE0-D3(BJ)": -6.3, "r²SCAN-D4": -5.5, "ωB97M(2)": 17.6, "CCSD(T)": 18.9}, "agreement": "The 5 values disagree on its sign. They span 25 kJ/mol, or 174% of ωB97M-V's.", "its_parts_kJ_per_mol": {"ωB97M-V electronic energy": 19.5, "spin–orbit shift": 0.0, "ωB97M-V zero-point energy": -1.2, "heating to 298 K": -3.9}, "ωB97M-V_entropy_at_298_K_J_per_mol_K": -140, "ωB97M-V_Gibbs_energy_at_1_bar_kJ_per_mol": {"298 K": 56, "500 K": 85, "700 K": 114}, "D3(BJ)_dispersion's_part_of_PBE0's_value_kJ_per_mol": -11.7}, "saddle_in_ωB97M-V_with_PBE0's_charges_and_orders": {"imaginary_wavenumber_cm⁻¹": 485, "breaking": [{"bond": "S–H", "length_Å": 1.859, "order": 0.32}, {"bond": "Al–Cl", "length_Å": 2.382, "order": 0.44}], "forming": [{"bond": "Cl–H", "length_Å": 1.444, "order": 0.58}, {"bond": "Al–S", "length_Å": 2.275, "order": 0.71}], "moving_hydrogen's_intrinsic_charge_e": 0.21, "centre's_intrinsic_charge_e": 0.91, "atoms_Å": "Al 0.000 0.000 0.000; Cl 0.880 1.133 -1.520; Cl 1.332 0.279 1.955; Cl -1.982 0.311 0.573; S 0.656 -2.176 0.098; H 1.313 -1.071 1.441; H 1.732 -1.943 -0.671"}}, "rates": {"method": "Transition-state theory for this one path, with no tunnelling or recrossing, for a free precursor molecule in 100 Pa of the co-reactant. It's capped where the step or its reverse would outrun the collisions of hard spheres 5 Å across. Where the two bind by over about 90 kJ/mol, most of the precursor can be held as their complex, and reacts more slowly than this. It's the forward rate alone, in the high-pressure limit, so a small molecule at a reactor's pressure can be far slower, and a surface far faster. The rates aren't checked against measurements, and an error of 10 kJ/mol changes one 8-fold at 300 °C. The methods share their entropies, whose error can be tenfold too, and isn't in the spread.", "200 °C": {"log10_of_the_rate_per_s": {"ωB97M-V": 1.0, "PBE0-D3(BJ)": 3.1, "r²SCAN-D4": 2.7, "ωB97M(2)": 0.7, "CCSD(T)": 0.5}, "spread_across_methods_in_powers_of_ten": 2.6, "in_ωB97M-V": {"set_by": "the saddle", "ΔH_kJ_per_mol": 15, "log10_of_the_prefactor_of_exp(−ΔH/RT)_per_s": 2.7}}, "300 °C": {"log10_of_the_rate_per_s": {"ωB97M-V": 1.4, "PBE0-D3(BJ)": 3.3, "r²SCAN-D4": 3.2, "ωB97M(2)": 1.1, "CCSD(T)": 1.0}, "spread_across_methods_in_powers_of_ten": 2.3, "in_ωB97M-V": {"set_by": "the saddle", "ΔH_kJ_per_mol": 16, "log10_of_the_prefactor_of_exp(−ΔH/RT)_per_s": 2.9}}, "400 °C": {"log10_of_the_rate_per_s": {"ωB97M-V": 1.6, "PBE0-D3(BJ)": 3.2, "r²SCAN-D4": 3.2, "ωB97M(2)": 1.4, "CCSD(T)": 1.3}, "spread_across_methods_in_powers_of_ten": 2.0, "in_ωB97M-V": {"set_by": "the saddle", "ΔH_kJ_per_mol": 18, "log10_of_the_prefactor_of_exp(−ΔH/RT)_per_s": 3.0}}}, "species": [{"species": "AlCl3", "name": "aluminium trichloride", "formula": "AlCl3", "spin": "singlet", "starts_relaxed": {"by the learned potential": 16, "by DFT, until clearly higher": 3}, "in_PBE0-D3(BJ)": {"bonds_to_the_centre": [{"ligand": "Cl", "count": 3, "distances_Å": {"Al–Cl": 2.068}, "bond_order": 0.96, "relaxed_force_constant_N_per_m": 283, "ligand's_intrinsic_charge_e": -0.35}], "angles_degrees": {"Cl–Al–Cl": [120]}, "centre's_charge_e": {"intrinsic": 1.05, "Bader": 2.4}, "dipole_moment_D": 0.0, "highest_filled_level_eV": -9.4, "orbital_gap_eV": 7.9, "zero_point_energy_kJ_per_mol": 12.7, "entropy_at_298_K_J_per_mol_K": 313, "strongest_harmonic_infrared_bands_[cm⁻¹,km/mol]": [[143, 14], [202, 31], [624, 345]], "atoms_Å": "Al 0.000 0.000 0.000; Cl 0.428 1.221 -1.613; Cl 1.444 -0.356 1.436; Cl -1.870 -0.864 0.178"}}, {"species": "H2S", "name": "hydrogen sulfide", "formula": "H2S", "smiles": "S", "spin": "singlet"}, {"species": "AlCl2(SH)", "name": "dichloro(sulfanyl)aluminium", "formula": "HAlCl2S", "spin": "singlet", "starts_relaxed": {"by the learned potential": 24, "by DFT, until clearly higher": 3}, "in_PBE0-D3(BJ)": {"bonds_to_the_centre": [{"ligand": "Cl", "count": 2, "distances_Å": {"Al–Cl": 2.079}, "bond_order": 0.95, "relaxed_force_constant_N_per_m": 269, "ligand's_intrinsic_charge_e": -0.36}, {"ligand": "SH", "count": 1, "distances_Å": {"Al–S": 2.157}, "bond_order": 1.06, "relaxed_force_constant_N_per_m": 242, "ligand's_intrinsic_charge_e": -0.24}], "angles_degrees": {"Cl–Al–Cl": [120], "Cl–Al–S": [119, 121]}, "centre's_charge_e": {"intrinsic": 0.95, "Bader": 2.35}, "dipole_moment_D": 1.02, "highest_filled_level_eV": -8.28, "orbital_gap_eV": 6.99, "zero_point_energy_kJ_per_mol": 34.0, "entropy_at_298_K_J_per_mol_K": 338, "strongest_harmonic_infrared_bands_[cm⁻¹,km/mol]": [[194, 24], [268, 10], [581, 101], [603, 161], [691, 52]], "atoms_Å": "Al 0.000 0.000 0.000; Cl -0.709 1.190 -1.550; Cl 1.936 -0.744 -0.067; S -1.245 -0.484 1.694; H -2.277 0.221 1.196"}}, {"species": "HCl", "name": "hydrogen chloride", "formula": "HCl", "smiles": "Cl", "spin": "singlet"}], "run_times": ["search over shapes, conformers and spins, with the learned potential OrbMol-v2, 4 runs (2 to 5 atoms): 9 to 24 s each on 4 vCPUs (AMD EPYC, Intel Xeon).", "PBE0-D3(BJ) relaxations and vibrations, in the DFT code, 4 runs (2 to 5 atoms): 4 to 130 s each on 4 vCPUs (AMD EPYC).", "single points in four functionals, with PBE0's charges and bond orders, in the DFT code, 7 runs (2 to 7 atoms): 8 to 50 s each on 4 vCPUs (AMD EPYC).", "CCSD(T) in a triple-zeta basis, and MP2 in a quadruple-zeta one, in the DFT code, 4 runs (4 to 7 atoms): 6 to 34 s each on 8 vCPUs (AMD EPYC).", "CCSD(T) in a triple-zeta basis, and MP2 in a quadruple-zeta one, in the DFT code, 3 runs (2 to 3 atoms): 3 to 7 s each on 4 vCPUs (AMD EPYC).", "search for the saddle point, with the learned potential OrbMol-v2 (7 atoms): 84 s on 4 vCPUs (AMD EPYC).", "PBE0-D3(BJ) saddle search and vibrations, in the DFT code (7 atoms): 508 s on 4 vCPUs (AMD EPYC).", "ωB97M-V saddle search, relaxations and vibrations, in the DFT code (7 atoms): 336 s on 8 vCPUs (AMD EPYC)."]}